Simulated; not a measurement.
{"series": "Wet etching of Si(OH)₃–OSiF₃, with 3 further water molecules", "what_changes": "the etchant", "about": "These values are gathered from the members' own records, and the series may have further members that aren't given here. A pair of members is compared in the methods that have both. The methods disagree on it if two put it in opposite orders, each by more than any stated margin, and it's otherwise too close to tell if one is within that margin. Signs are counted likewise. A percentage is null where the mean size is within the margin. Agreement between methods doesn't show that they're right.", "quantities": [{"quantity": "the free-energy barrier at 25 °C, in kJ/mol, as the largest rise from the separate reactants, their complex or an intermediate", "methods_and_checks": ["Each cluster is a free molecule, whose name gives the bond that breaks after a dash, or as atoms 1 and 2 of its SMILES, and one step's rate isn't a film's etch rate. The functionals' values are def2-TZVPD single points by PySCF 2.15.1, in SMD water unless another continuum is named, on B3LYP-D4's structures, which a learned potential proposed, and with B3LYP-D4's vibrations. Any CCSD(T) is Psi4 1.11's DLPNO, with MP2's correction to the basis limit and ωB97M-V's solvation. The separate reactants are the cluster alone, and the etchant with its waters, each at 1 mol/L but for water, which is pure. Every method's barrier is along the path whose top is the lowest found by ωB97M-V, though it may start from a minimum beside that path, and every method's highest free energy is on that same path, which needn't be the lowest by the other methods. These calculations missed their check against measurements. ωB97M-V's barriers are 13 kJ/mol (17%) off on average for molecules in water, and order 49 of 53 clearly different pairs rightly, but its differences are about as far off as the measured ones are large. Against films' etch rates it's 27 kJ/mol (30%) off for Si, Ge and their compounds, and 44 (54%) too low for metals' oxides. It orders only 24 of 35 clear pairs of films rightly, and wrongly makes nitride faster than silica in dilute HF, and Ge slower than Si in H₂O₂.", {"for": ["OH⁻", "H₃O⁺ (hydrolysis)", "water, helped by H₃PO₄"], "about": "Water's own path also runs in such a bath, so a barrier above water's doesn't mean that this etchant slows the step."}, {"for": ["H₃O⁺ (hydrolysis)"], "about": "H₃O⁺ has to stay beside the bond, and one of its own few waters attacks, so its barrier is probably higher than in a bath. "}, {"for": ["HF with H₃O⁺"], "about": "The etchant's parts start together, and the cost of bringing them together from a dilute bath is left out."}], "members": [{"member": "water", "note": "Associative.", "ωB97M-V": 73.5, "PBE0-D3(BJ)": 73.1, "r²SCAN-D4": 64.8, "LC-ωPBE-D3(BJ)": 76.5, "ωB97M-V in C-PCM": 81.8}, {"member": "OH⁻", "note": "Associative.", "ωB97M-V": 52.3, "PBE0-D3(BJ)": 56.3, "r²SCAN-D4": 50.9, "LC-ωPBE-D3(BJ)": 54.3, "ωB97M-V in C-PCM": 46.6}, {"member": "H₃O⁺ (hydrolysis)", "note": "Associative.", "PBE0-D3(BJ)": 81.7, "r²SCAN-D4": 75.1, "LC-ωPBE-D3(BJ)": 79.7, "ωB97M-V in C-PCM": 84.3}, {"member": "HF", "note": "Associative.", "ωB97M-V": 40.9, "PBE0-D3(BJ)": 44.5, "r²SCAN-D4": 35.6, "LC-ωPBE-D3(BJ)": 47.1, "ωB97M-V in C-PCM": 51.1}, {"member": "F⁻", "note": "Associative.", "ωB97M-V": 24.4, "PBE0-D3(BJ)": 29.8, "r²SCAN-D4": 23.0, "LC-ωPBE-D3(BJ)": 34.9, "ωB97M-V in C-PCM": 25.6}, {"member": "HF₂⁻", "note": "Associative.", "ωB97M-V": 37.3, "PBE0-D3(BJ)": 37.8, "r²SCAN-D4": 26.7, "LC-ωPBE-D3(BJ)": 46.8, "ωB97M-V in C-PCM": 34.6}, {"member": "HF with H₃O⁺", "note": "Associative. Its zero leaves out the coming together of HF and H₃O⁺ from a dilute bath, whose free energy is +21 kJ/mol by ωB97M-V at 1 mol/L, from three waters round each.", "ωB97M-V": 46.9, "PBE0-D3(BJ)": 50.2, "r²SCAN-D4": 44.7, "LC-ωPBE-D3(BJ)": 51.7, "ωB97M-V in C-PCM": 57.7}, {"member": "H₃PO₄", "note": "Associative.", "ωB97M-V": 71.1, "PBE0-D3(BJ)": 64.0, "r²SCAN-D4": 60.4, "LC-ωPBE-D3(BJ)": 69.1, "ωB97M-V in C-PCM": 67.3}, {"member": "water, helped by H₃PO₄", "note": "Associative.", "ωB97M-V": 78.6, "PBE0-D3(BJ)": 76.4, "r²SCAN-D4": 67.6, "LC-ωPBE-D3(BJ)": 80.5, "ωB97M-V in C-PCM": 86.4}]}, {"quantity": "the path's highest free energy above the separate reactants at 25 °C, in kJ/mol", "methods_and_checks": ["Each cluster is a free molecule, whose name gives the bond that breaks after a dash, or as atoms 1 and 2 of its SMILES, and one step's rate isn't a film's etch rate. The functionals' values are def2-TZVPD single points by PySCF 2.15.1, in SMD water unless another continuum is named, on B3LYP-D4's structures, which a learned potential proposed, and with B3LYP-D4's vibrations. Any CCSD(T) is Psi4 1.11's DLPNO, with MP2's correction to the basis limit and ωB97M-V's solvation. The separate reactants are the cluster alone, and the etchant with its waters, each at 1 mol/L but for water, which is pure. Every method's barrier is along the path whose top is the lowest found by ωB97M-V, though it may start from a minimum beside that path, and every method's highest free energy is on that same path, which needn't be the lowest by the other methods. These calculations missed their check against measurements. ωB97M-V's barriers are 13 kJ/mol (17%) off on average for molecules in water, and order 49 of 53 clearly different pairs rightly, but its differences are about as far off as the measured ones are large. Against films' etch rates it's 27 kJ/mol (30%) off for Si, Ge and their compounds, and 44 (54%) too low for metals' oxides. It orders only 24 of 35 clear pairs of films rightly, and wrongly makes nitride faster than silica in dilute HF, and Ge slower than Si in H₂O₂.", {"for": ["OH⁻", "H₃O⁺ (hydrolysis)", "water, helped by H₃PO₄"], "about": "Water's own path also runs in such a bath, so a barrier above water's doesn't mean that this etchant slows the step."}, {"for": ["H₃O⁺ (hydrolysis)"], "about": "H₃O⁺ has to stay beside the bond, and one of its own few waters attacks, so its barrier is probably higher than in a bath. "}, {"for": ["HF with H₃O⁺"], "about": "The etchant's parts start together, and the cost of bringing them together from a dilute bath is left out."}], "members": [{"member": "water", "ωB97M-V": 73.5, "PBE0-D3(BJ)": 73.1, "r²SCAN-D4": 64.8, "LC-ωPBE-D3(BJ)": 76.5, "ωB97M-V in C-PCM": 81.8}, {"member": "OH⁻", "ωB97M-V": 26.4, "PBE0-D3(BJ)": 28.3, "r²SCAN-D4": 19.8, "LC-ωPBE-D3(BJ)": 33.0, "ωB97M-V in C-PCM": 18.7}, {"member": "H₃O⁺ (hydrolysis)", "PBE0-D3(BJ)": 81.7, "r²SCAN-D4": 75.1, "LC-ωPBE-D3(BJ)": 79.7, "ωB97M-V in C-PCM": 84.3}, {"member": "HF", "ωB97M-V": 40.9, "PBE0-D3(BJ)": 44.5, "r²SCAN-D4": 35.6, "LC-ωPBE-D3(BJ)": 47.1, "ωB97M-V in C-PCM": 51.1}, {"member": "F⁻", "ωB97M-V": 24.4, "PBE0-D3(BJ)": 29.8, "r²SCAN-D4": 19.1, "LC-ωPBE-D3(BJ)": 34.9, "ωB97M-V in C-PCM": 20.0}, {"member": "HF₂⁻", "ωB97M-V": 37.3, "PBE0-D3(BJ)": 37.8, "r²SCAN-D4": 26.7, "LC-ωPBE-D3(BJ)": 46.8, "ωB97M-V in C-PCM": 34.6}, {"member": "HF with H₃O⁺", "ωB97M-V": 46.9, "PBE0-D3(BJ)": 50.2, "r²SCAN-D4": 44.7, "LC-ωPBE-D3(BJ)": 51.7, "ωB97M-V in C-PCM": 57.7}, {"member": "H₃PO₄", "ωB97M-V": 71.1, "PBE0-D3(BJ)": 64.0, "r²SCAN-D4": 60.4, "LC-ωPBE-D3(BJ)": 69.1, "ωB97M-V in C-PCM": 67.3}, {"member": "water, helped by H₃PO₄", "ωB97M-V": 78.6, "PBE0-D3(BJ)": 76.4, "r²SCAN-D4": 67.6, "LC-ωPBE-D3(BJ)": 80.5, "ωB97M-V in C-PCM": 86.4}]}, {"quantity": "the free energy of the whole reaction with the neutral reagent, between separate molecules with no explicit water at 25 °C, in kJ/mol", "methods_and_checks": ["Each cluster is a free molecule, whose name gives the bond that breaks after a dash, or as atoms 1 and 2 of its SMILES, and one step's rate isn't a film's etch rate. The functionals' values are def2-TZVPD single points by PySCF 2.15.1, in SMD water unless another continuum is named, on B3LYP-D4's structures, which a learned potential proposed, and with B3LYP-D4's vibrations. Any CCSD(T) is Psi4 1.11's DLPNO, with MP2's correction to the basis limit and ωB97M-V's solvation. The separate reactants are the cluster alone, and the etchant with its waters, each at 1 mol/L but for water, which is pure.", "Against eight measured equilibria, ωB97M-V's net reactions are 28 kJ/mol (109%) too favourable for the four in which HF replaces a borate's OH, and 6 (47%) off on average for the rest.", {"for": ["HF"], "about": "Against the NBS tables (Wagman et al., J. Phys. Chem. Ref. Data 11, Suppl. 2, 1982), ωB97M-V in SMD hydrates a lone HF 14 kJ/mol (43%) too weakly, and a water 4 kJ/mol (16%) too strongly, which by itself makes the side with HF too high."}], "members": [{"member": "water", "ωB97M-V": -0.7, "PBE0-D3(BJ)": -0.2, "r²SCAN-D4": -0.9, "LC-ωPBE-D3(BJ)": 1.0, "CCSD(T)": 1.4, "ωB97M-V in C-PCM": 0.6}, {"member": "HF", "ωB97M-V": -34.9, "PBE0-D3(BJ)": -33.1, "r²SCAN-D4": -37.2, "LC-ωPBE-D3(BJ)": -32.0, "CCSD(T)": -33.7, "ωB97M-V in C-PCM": -31.2}, {"member": "H₃PO₄", "ωB97M-V": 6.7, "PBE0-D3(BJ)": 6.8, "r²SCAN-D4": 7.5, "LC-ωPBE-D3(BJ)": 6.6, "CCSD(T)": 7.2, "ωB97M-V in C-PCM": 6.2}], "agreement": {"margin": 4.0, "all methods": {"on_each_member's_sign": {"agree": 2, "disagree": 0, "too_close_to_tell": 1}, "on_each_pair's_order": {"agree": 3, "disagree": 0}}, "PBE0-D3(BJ) against ωB97M-V": {"on_each_member's_sign": {"agree": 2, "disagree": 0, "too_close_to_tell": 1}, "on_each_pair's_order": {"agree": 3, "disagree": 0}, "mean_difference": 0.8, "mean_absolute_difference_as_percent_of_the_mean_size": 5.7, "mean_absolute_difference_in_changes_between_members_as_percent_of_their_mean_size": 4.1}, "r²SCAN-D4 against ωB97M-V": {"on_each_member's_sign": {"agree": 2, "disagree": 0, "too_close_to_tell": 1}, "on_each_pair's_order": {"agree": 3, "disagree": 0}, "mean_difference": -0.567, "mean_absolute_difference_as_percent_of_the_mean_size": 7.8, "mean_absolute_difference_in_changes_between_members_as_percent_of_their_mean_size": 7.5}, "LC-ωPBE-D3(BJ) against ωB97M-V": {"on_each_member's_sign": {"agree": 2, "disagree": 0, "too_close_to_tell": 1}, "on_each_pair's_order": {"agree": 3, "disagree": 0}, "mean_difference": 1.5, "mean_absolute_difference_as_percent_of_the_mean_size": 11.1, "mean_absolute_difference_in_changes_between_members_as_percent_of_their_mean_size": 7.2}, "CCSD(T) against ωB97M-V": {"on_each_member's_sign": {"agree": 2, "disagree": 0, "too_close_to_tell": 1}, "on_each_pair's_order": {"agree": 3, "disagree": 0}, "mean_difference": 1.27, "mean_absolute_difference_as_percent_of_the_mean_size": 9.0, "mean_absolute_difference_in_changes_between_members_as_percent_of_their_mean_size": 3.8}, "ωB97M-V in C-PCM against ωB97M-V": {"on_each_member's_sign": {"agree": 2, "disagree": 0, "too_close_to_tell": 1}, "on_each_pair's_order": {"agree": 3, "disagree": 0}, "mean_difference": 1.5, "mean_absolute_difference_as_percent_of_the_mean_size": 13.0, "mean_absolute_difference_in_changes_between_members_as_percent_of_their_mean_size": 10.1}}}]}